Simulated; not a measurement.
{"formula": "Ce3Rh4Si4", "space_group": "Immm", "property": "magnetic moments under pressure", "method": {"name": "r²SCAN, from cells of slightly less and more volume with the shape and atoms relaxed, at 0 K", "program": "dft", "known_error": "In our tests of r²SCAN on three strongly magnetic metals, the net moment's fall with pressure was within 12% of the measured one in two of them, but three times too small in YFe₂, and in 29 crystals whose d ln m/d ln V was 1 or more, another meta-GGA found no magnetic order in half, and typically differed by a factor of two in the rest."}, "notes": ["The remaining notes are on the crystal's structure and ground state.", "r²SCAN leaves the 4f electron of trivalent Ce at the Fermi level, which can make an insulator a metal. A partly filled 4f shell has several states in r²SCAN, and a calculation can end in one that is up to 0.1 eV per atom above the lowest.", "r²SCAN can give a metal moments that are too large, or that the real one lacks, and can choose the wrong order."], "caution": "Some of these results are doubtful; see the notes after them.", "values": {"log_moment_slope_with_log_volume": null, "hydrostatic_bulk_modulus_GPa": 111}, "structure": {"cell": {"a": 4.046, "b": 4.165, "c": 24.442}, "sites": [["Ce", "2a", 0, 0, 0], ["Ce", "4j", 0.5, 0, 0.3557], ["Rh", "4i", 0, 0, 0.2499], ["Rh", "4j", 0.5, 0, 0.0995], ["Si", "4i", 0, 0, 0.4516], ["Si", "4j", 0.5, 0, 0.1986]], "relaxed_in": "r²SCAN", "starting_structure": "a calculated one from the Materials Project"}, "ground_state": {"method": "r²SCAN", "program": "dft", "energy_above_hull_meV_per_atom": 3, "magnetic_order": "ferromagnetic", "kind_of_order_is_decided_in_this_method": false}, "notes_on_the_results": {"notes": ["With 2% less and more volume (steps of 0.02 in ln V), and the shape and atoms relaxed, in the same magnetic order, the pressure changes by +2.23 and −2.21 GPa, which is a bulk modulus of 111 GPa. Each 1% of volume changes a by 0.56%, b by 0.18% and c by 0.27%.", "The integral of the spin density's size, which is 0.25 μB per atom, changes by −9.07% when squeezed and by +5.13% when stretched. Those make no single slope, as where the spin state changes. The squeezed side alone gives a d ln m/d ln V of 4.54 and the stretched side 2.57, and neither counts as a result.", "Its elastic constants didn't settle whether the structure is mechanically stable, and these results are for it with its symmetry kept.", "The remaining notes are on the crystal's structure and ground state.", "The magnetic order is undecided, since the lowest states are too close to rank with confidence."]}, "run_times": {"this_property": ["r²SCAN relaxation in a fixed cell, with its SCF unconverged, 3 runs (11 atoms, 480 k-points, spin-polarised): 2.6 to 3.7 min each on 16 vCPUs (AMD EPYC), summing to 9.1 min.", "r²SCAN relaxation in a fixed cell, 8 runs (11 atoms, 480 k-points, spin-polarised): from 2.9 min (3 steps) to 20 min (4 steps) on 16 vCPUs (AMD EPYC), summing to 75 min.", "Together these used 22 vCPU-hours."]}}